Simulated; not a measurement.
{"material": "perovskite LaAlO₃, as a (001) film at +2% biaxial strain", "wanted": "its permittivity, soft modes and gap, as a capacitor's dielectric", "series": ["perovskite LaAlO₃, as a (001) film under biaxial strain: the strain changes", "perovskite LaAlO₃, as a (hkl) film at +2% biaxial strain: the film's plane changes", "perovskite LaMO₃, as a (001) film at +2% biaxial strain: M changes"], "method": "Plane-wave PAW DFT in VASP 6.6.1 (a patched build, r10), at 0 K and without spin, in a neutral periodic cell, La₄Al₄O₁₂. It has a cutoff of 600 eV, mostly the GW potentials, a correction for Pulay stress, and 16 k-points, moved a quarter of a step off Γ. The learned potential PET-MAD searched for distortions from 34 shaken starts, in 2 orientations, and PBEsol relaxed its lowest 3 minima and went on from the lowest. Each functional relaxed the atoms and the lattice itself, and went on downhill wherever a vibration at Γ was unstable, alone or with a strain, whose stiffness was taken from the learned potential. So only distortions with this cell's period were tried. The film is a bulk cell with no surfaces, which can stretch and shear out of its plane. Its strain is counted from the stress-free cell's lattice in the same functional, made cubic at its own volume, and is positive in tension. Force constants are by central differences: along all 57 directions in PBEsol, and along the soft and polar ones (8 in r²SCAN+rVV10 and 8 in the LDA) in the others, with PBEsol's between the rest. Optical permittivities and Born charges are by perturbation theory, which VASP doesn't have for meta-GGAs. So each permittivity that is labelled r²SCAN+rVV10 has that functional's structure and forces, but PBEsol's optical part and Born charges on that structure. For fields of 1 MV/cm, the atoms are relaxed at fixed strain under the field's forces on their zero-field Born charges, with the symmetry that the field leaves. Gaps are on a finer mesh through Γ. A hybrid's is for the r²SCAN+rVV10 structure, as PBEsol's gap there plus the hybrid's change from it on a coarse mesh. The dielectric-dependent hybrid is PBE0 with its share of exact exchange set to 1 over PBEsol's mean optical permittivity there.", "definitions": "Permittivities are relative and at fixed strain, for one domain with classical ions at 0 K, and have no part from moving walls, hopping defects or carriers. a, b and c are the conventional axes of the ideal perovskite structure, as this cell deforms them. Where it shears them, values along a, b and c are along the three perpendicular directions that lie nearest to them. A mean is a third of the trace. A numerical range is for every force constant being 0.1 eV/Å² stiffer or softer, and a permittivity is given as over a value where a direction that carries a dipole is too flat to resolve. The permittivity between two fields is the change in electric displacement over the change in field, each applied to the relaxed cell. An axis's soft mode is the lowest transverse vibration that gives at least a tenth of the ions' permittivity along it, or else the one that gives most. Where several give about a tenth, a slight change in the forces can change which that is. Even with no strain, a film's plane can split equal vibrations, and so their share. A negative frequency is an imaginary one. A polar distortion is one that allows a polarisation which the ions on their ideal sites wouldn't, and may be only a dopant's off-centring. Shifts are from the nearest ideal sites, less the anions' mean shift. Their polarisation has no part from the electrons, and includes that of the atoms that move around a dopant or vacancy, which isn't ferroelectricity. Space groups hold within 0.012 Å, and coordinations are Hoppe's effective ones. A cell's framework is the bonds of the cations on Al's sites, up to 1.3 times each one's mean length. The cell counts as its phase while it keeps most of the ideal framework's bonds, gains few others, and keeps roughly its shape, so it may be tilted, distorted, or rebuilt around a dopant.", "known_errors": ["Against measurements, where the first method is judged by marks that were set beforehand. In these checks alone, a cell with any polar distortion counts as having a 1/ε of 0, since none of the measured crystals is ferroelectric.", "1/ε of zirconates, hafnates, scandates and like perovskites at room temperature, in r²SCAN+rVV10, PBEsol and the LDA: 22 values are off by a mean 10%, 13% and 11%, or with signs −2.5%, −8% and −2.3% (mark 20%). That passes.", "1/ε between undoped oxides or their axes, in r²SCAN+rVV10, PBEsol and the LDA: 20 changes are off by 23%, 24% and 26% of their mean size (mark 50%); the sign is right in 20, 20 and 20 of 20 (mark 80%). That passes. Scored again afterwards, with each polar cell's own permittivity: 20 changes are off by 24%, 26% and 26% of their mean size; the sign is right in 20, 19 and 20 of 20.", "Anatase's soft mode under strain, with no measurement on strained rutile, in r²SCAN+rVV10, PBEsol and the LDA: 3 changes are off by 113%, 121% and 62% of their mean size (mark 50%); the sign is right in 3, 3 and 3 of 3 (mark 100%). That misses.", "The permittivity in a field has no check against measurements for such oxides.", "Undoped oxides' soft modes at room temperature, in r²SCAN+rVV10, PBEsol and the LDA: 11 values are off by a mean 17%, 27% and 15%, or with signs −14%, −27% and −9% (mark 15%). That misses.", "Lattice constants from rutile to RuO₂, IrO₂ and SnO₂, in r²SCAN+rVV10, PBEsol and the LDA: 6 changes are off by 10%, 17% and 16% of their mean size (mark 20%); the sign is right in 6, 6 and 6 of 6 (mark 100%). That passes.", "Undoped oxides' lattice constants at room temperature, in r²SCAN+rVV10, PBEsol and the LDA: 12 values are off by a mean 0.2%, 0.3% and 1.2%, or with signs −0.2%, −0.3% and −1.2% (mark 0.5%). That passes.", "Undoped oxides' optical permittivity, which for the first method is PBEsol's on its structure, in r²SCAN+rVV10, PBEsol and the LDA: 7 values are off by a mean 15%, 16% and 15%, or with signs 15%, 16% and 15% (mark 10%). That misses.", "Undoped oxides' gaps, mostly optical ones, in HSE06, the dielectric-dependent hybrid, r²SCAN+rVV10, PBEsol and the LDA: 18 values are off by a mean 8%, 6%, 29%, 42% and 40%, or with signs −2.6%, 3.0%, −29%, −42% and −40% (mark 10%); 11 changes are off by 38%, 20%, 38%, 48% and 43% of their mean size (mark 50%); the sign is right in 10, 11, 10, 9 and 10 of 11 (mark 80%). That passes.", "A ferroelectric cell's permittivity is that of one frozen domain. So a dopant or strain that makes it more polar can lower it here, and yet raise it at room temperature, by bringing the Curie point nearer. No such permittivity has a check against measurements.", "A finer k-mesh moved a soft mode's force constant by up to 0.1 eV/Å² in rutile, anatase and SrTiO₃, which is about 3% of a permittivity of 100, and 30% of one of 1,000. Equivalent axes can differ by as much. Four cases were repeated whole on finer meshes, which moved their gaps by under 1%.", "In the first 63 repeats in Quantum ESPRESSO, with other potentials, PBEsol's 1/ε differed by a median 3%. Soft crystals differed more: KTaO₃'s permittivity was about 330 here and 2,500 there, and BaO's 109 and 75.", "The learned potential slightly favours polar forms. Of the first 135 cells that were searched again from another seed, two ended lower, by 1 and 4 meV per formula unit. "], "static_permittivity_normal_to_the_film": {"r²SCAN+rVV10": 24.0, "PBEsol": 24.7, "LDA": 23.5}, "static_permittivity_along_a_b_c": {"r²SCAN+rVV10": [31.8, 31.8, 24.0], "PBEsol": [32.8, 32.8, 24.7], "LDA": [30.4, 30.4, 23.5]}, "mean_static_permittivity": {"r²SCAN+rVV10": 29.2, "PBEsol": 30.1, "LDA": 28.1}, "principal_static_permittivities": {"r²SCAN+rVV10": [24.0, 28.7, 34.9], "PBEsol": [24.7, 28.0, 37.6], "LDA": [23.5, 26.6, 34.3]}, "optical_permittivity_along_a_b_c": {"PBEsol on the r²SCAN+rVV10 structure": [4.84, 4.84, 4.72], "PBEsol": [4.81, 4.81, 4.67], "LDA": [4.79, 4.79, 4.66]}, "normal to the film": {"static_permittivity's_numerical_range": {"r²SCAN+rVV10": [23.8, 24.3], "PBEsol": [24.4, 25.0], "LDA": [23.3, 23.8]}, "permittivity_between_fields_of_±1_MV_per_cm": {"r²SCAN+rVV10": 24.1, "PBEsol": 24.7, "LDA": 23.6}, "polarisation_gained_in_each_field_uC_per_cm2": {"r²SCAN+rVV10": [2.04, 2.04], "PBEsol": [2.1, 2.1], "LDA": [2.0, 2.0]}, "energy_stored_in_each_field_J_per_cm3": {"r²SCAN+rVV10": [1.02, 1.02], "PBEsol": [1.06, 1.06], "LDA": [1.0, 1.0]}}, "soft_mode_along_a_b_c_per_cm": {"r²SCAN+rVV10": [153, 153, 174], "PBEsol": [144, 144, 169], "LDA": [154, 154, 177]}, "its_share_of_the_ions'_permittivity": {"r²SCAN+rVV10": [0.46, 0.46, 0.8], "PBEsol": [0.49, 0.49, 0.79], "LDA": [0.48, 0.48, 0.79]}, "the_cell's_lowest_and_highest_optical_vibration_per_cm": {"PBEsol": [43, 730]}, "gap_eV": {"r²SCAN+rVV10": 3.94, "PBEsol": 3.51, "LDA": 3.5, "HSE06": 4.9, "dielectric-dependent hybrid": 5.29}, "dielectric-dependent_hybrid's_share_of_exact_exchange": 0.208, "space_group": {"r²SCAN+rVV10": "Imma", "PBEsol": "Imma", "LDA": "Imma"}, "a_b_c_A": {"r²SCAN+rVV10": [3.856, 3.856, 3.722], "PBEsol": [3.855, 3.855, 3.718], "LDA": [3.823, 3.823, 3.689]}, "angles_deg": {"r²SCAN+rVV10": [90.0, 90.0, 90.0], "PBEsol": [90.0, 90.0, 90.0], "LDA": [90.0, 90.0, 90.0]}, "volume_per_formula_unit_A3": {"r²SCAN+rVV10": 55.35, "PBEsol": 55.25, "LDA": 53.93}, "mean_polar_shift_of_Al_along_a_b_c_A": {"r²SCAN+rVV10": [0.0, 0.0, 0.0], "PBEsol": [0.0, 0.0, 0.0], "LDA": [0.0, 0.0, 0.0]}, "mean_angle_at_the_anions_that_join_octahedra_deg": {"r²SCAN+rVV10": 169.2, "PBEsol": 166.7, "LDA": 167.7}, "as_a_film": {"normal_along_a_b_c": [0.0, 0.0, 1.0], "mean_stress_in_the_plane_GPa": {"r²SCAN+rVV10": 6.7, "PBEsol": 6.3, "LDA": 6.7}, "energy_over_the_stress-free_cell_meV_per_formula_unit": {"r²SCAN+rVV10": 45.1, "PBEsol": 41.5, "LDA": 43.8}}, "what_explains_them_in_r²SCAN+rVV10": {"by_element": {"La": {"mean_bond_A": 2.659, "shortest_bond_A": 2.497, "coordination": 11.1, "largest_shift_A": 0.0, "mean_PBEsol_born_charge_along_a_b_c_e": [4.49, 4.49, 4.29]}, "Al": {"mean_bond_A": 1.912, "shortest_bond_A": 1.875, "coordination": 6.0, "largest_shift_A": 0.0, "mean_PBEsol_born_charge_along_a_b_c_e": [2.95, 2.95, 2.92]}, "O": {"largest_shift_A": 0.23, "mean_PBEsol_born_charge_along_a_b_c_e": [-2.48, -2.48, -2.4]}}, "framework's_bonds": {"ideal": 24, "lost": 0, "new": 0}, "valence_edge": {"over_the_mean_potential_at_the_oxygen_cores_eV": 121.93, "elements'_shares": {"O": 0.96}}, "conduction_edge": {"over_the_mean_potential_at_the_oxygen_cores_eV": 125.88, "elements'_shares": {"La": 0.88, "O": 0.12}}}, "changes": {"from": "perovskite LaAlO₃, as a (001) film at 0% biaxial strain", "1000 over the static permittivity normal to the film": {"r²SCAN+rVV10": 3.6, "PBEsol": 3.5, "LDA": 3.3, "methods_agree_on_the_sign": "yes"}, "1000 over the mean static permittivity": {"r²SCAN+rVV10": -3.8, "PBEsol": -4.0, "LDA": -3.7, "methods_agree_on_the_sign": "yes"}, "the permittivity between fields of ±1 MV/cm normal to the film": {"r²SCAN+rVV10": -2.2, "PBEsol": -2.3, "LDA": -2.0, "methods_agree_on_the_sign": "yes"}, "the gap, in eV": {"r²SCAN+rVV10": -0.37, "PBEsol": -0.25, "LDA": -0.25, "HSE06": -0.39, "dielectric-dependent hybrid": -0.37, "methods_agree_on_the_sign": "yes"}}, "r²SCAN+rVV10_structure": {"cell_A": [[3.856, 0.0, 3.722], [-3.856, 0.0, 3.722], [0.0, -7.713, 0.0]], "fractional_positions": {"La": "0.0002 0.9998 0.4998; 0.9998 0.0002 0.0002; 0.4998 0.5002 0.5002; 0.5002 0.4998 0.9998", "Al": "0.0000 0.5000 0.7500; 0.0000 0.5000 0.2500; 0.5000 0.0000 0.7500; 0.5000 0.0000 0.2500", "O": "0.9790 0.4790 0.5000; 0.0210 0.5210 0.0000; 0.2289 0.2289 0.7500; 0.5210 0.0210 0.5000; 0.2711 0.2711 0.2500; 0.4790 0.9790 0.0000; 0.2709 0.7291 0.7292; 0.2291 0.7709 0.2708; 0.7291 0.2709 0.7708; 0.7711 0.7711 0.7500; 0.7709 0.2291 0.2292; 0.7289 0.7289 0.2500"}}, "run_times": ["a search with the learned potential PET-MAD, 2 runs (20 atoms): 63 to 97 s each on 16 vCPUs (AMD EPYC, Intel Xeon).", "PBEsol relaxation in VASP, 8 runs (20 atoms): 97 to 380 s each on 16 vCPUs (AMD EPYC, Intel Xeon).", "PBEsol forces on displaced atoms in VASP, 4 runs (20 atoms): 528 to 889 s each on 16 vCPUs (AMD EPYC, Intel Xeon).", "r²SCAN+rVV10 relaxation in VASP, 2 runs (20 atoms): 671 to 775 s each on 16 vCPUs (AMD EPYC).", "PBEsol permittivity and Born charges by perturbation theory in VASP, 3 runs (20 atoms): 263 to 805 s each on 16 vCPUs (AMD EPYC, Intel Xeon).", "r²SCAN+rVV10 forces on displaced atoms in VASP, 4 runs (20 atoms): 537 to 666 s each on 16 vCPUs (AMD EPYC).", "r²SCAN+rVV10 relaxation under constant forces in VASP (20 atoms): 459 s on 16 vCPUs (AMD EPYC).", "r²SCAN+rVV10 levels on a fine mesh in VASP (20 atoms): 195 s on 16 vCPUs (AMD EPYC).", "PBEsol relaxation under constant forces in VASP (20 atoms): 124 s on 16 vCPUs (AMD EPYC).", "PBEsol levels on a fine mesh in VASP, 3 runs (20 atoms): 130 to 192 s each on 16 vCPUs (AMD EPYC).", "LDA relaxation in VASP, 2 runs (20 atoms): 122 to 229 s each on 16 vCPUs (AMD EPYC).", "LDA forces on displaced atoms in VASP, 2 runs (20 atoms): 285 to 360 s each on 16 vCPUs (AMD EPYC).", "LDA permittivity and Born charges by perturbation theory in VASP (20 atoms): 515 s on 16 vCPUs (AMD EPYC).", "LDA relaxation under constant forces in VASP (20 atoms): 178 s on 16 vCPUs (AMD EPYC).", "LDA levels on a fine mesh in VASP (20 atoms): 118 s on 16 vCPUs (Intel Xeon).", "HSE06 single point in VASP, 2 runs (20 atoms): 255 to 331 s each on 32 vCPUs (AMD EPYC).", "dielectric-dependent hybrid single point in VASP (20 atoms): 255 s on 32 vCPUs (AMD EPYC)."]}